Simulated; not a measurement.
{"formula": "V4Mn2Fe3", "space_group": "P-3m1", "property": "electric field gradients and quadrupole couplings", "method": {"name": "r²SCAN", "program": "dft", "known_error": "In our tests on 74 crystals, none a known magnet or with a U, 83 quadrupole couplings lay typically 10% from the measured ones, but small ones can be far off, and in four salts with nearly degenerate d orbitals Fe's Mössbauer splittings were mostly 1.6 to 3 times too large."}, "notes": ["The gradients are for atoms at rest. Vzz is the tensor's principal value of largest size. A coupling is the size of eQVzz/h, for the isotope's tabulated quadrupole moment Q (Stone, IAEA, INDC(NDS)-0833, 2021). A site's number counts its element's sites in the structure's order.", "The gradients are those of the magnetic state, whose order, uneven filling of the orbitals or slight distortion can give a site a gradient or an asymmetry that the structure's symmetry forbids. Where it makes a site's atoms differ, the largest is given. An NQR line leaves out the hyperfine field of that order, which would split it.", "The remaining notes are on the crystal's structure and ground state.", "r²SCAN puts the magnetic metals Cr, Fe and Co too low in energy beside many of their compounds, so one that has been made can seem unstable, most of all where that element is among its competing phases.", "r²SCAN can give a metal moments that are too large, or that the real one lacks, and can choose the wrong order.", "r²SCAN's large moments on V made several metals' volumes over 5% too large in our tests."], "caution": "Some of these results are doubtful; see the notes after them.", "structure": {"cell": {"a": 4.141, "c": 7.808}, "sites": [["V", "2c", 0, 0, 0.3336], ["V", "2d", "1/3", "2/3", 0.1112], ["Mn", "2d", "1/3", "2/3", 0.7779], ["Fe", "1a", 0, 0, 0], ["Fe", "2d", "1/3", "2/3", 0.4417]], "relaxed_in": "r²SCAN", "starting_structure": "a calculated one from the Alexandria database"}, "values": {"sites": {"V1": {"Vzz_1e21_V_per_m2": 1.93, "asymmetry": 0.0, "Vzz_axis": "along c (along its bonds to Fe and V)", "isotope": "51V", "quadrupole_coupling_size_MHz": 2.42, "highest_NQR_line_MHz": 0.519}, "V2": {"Vzz_1e21_V_per_m2": -0.04}, "Mn": {"Vzz_1e21_V_per_m2": -1.15, "asymmetry": 0.0, "isotope": "55Mn", "quadrupole_coupling_size_MHz": 9.2, "highest_NQR_line_MHz": 2.76}, "Fe1": {"Vzz_1e21_V_per_m2": 0.13, "asymmetry": 0.0}, "Fe2": {"Vzz_1e21_V_per_m2": 0.37, "asymmetry": 0.0}}}, "ground_state": {"method": "r²SCAN", "program": "dft", "energy_above_hull_meV_per_atom": 40, "magnetic_order": "ferrimagnetic"}, "notes_on_the_results": {"notes": ["By Löwdin's projections, V1's d orbitals hold 3.95 electrons, and dxy + dx²−y² − (dxz + dyz)/2 − dz² is +0.08, with z along the axis of Vzz; V2's d orbitals hold 3.96 electrons, and dxy + dx²−y² − (dxz + dyz)/2 − dz² is +0.03, with z along the axis of Vzz. These counts move charge from anions to cations, so they compare only between sites with like neighbours, and to about 0.03 electron. A positive imbalance makes Vzz more positive, but uneven p orbitals, which aren't counted, often outweigh it.", "At Mn, Fe1 and Fe2, a coarser mesh of k-points may change the gradient by up to a quarter, or by 0.04 × 10²¹ V/m² where it is small.", "At V2 the asymmetry comes out as 0.00, with Vzz along c (along its bonds to Fe and Mn), and 51V's coupling and highest NQR line as 0.048 and 0.01 MHz. Only Vzz is given as a value, and it shows only that the gradient is near zero, since in a metal so small a one may be mostly the k-mesh's noise."]}, "run_times": {"this_property": ["r²SCAN single point with electric field gradients, 2 runs (9 atoms, spin-polarised): 41 s (1,800 k-points) and 95 s (4,400 k-points) on 16 vCPUs (AMD EPYC).", "r²SCAN single point (9 atoms, 972 k-points, spin-polarised): 32 s on 16 vCPUs (AMD EPYC).", "Together these used 45 vCPU-minutes."]}}